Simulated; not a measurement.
{"film": "amorphous Si₂N₂O", "guest": "Zr", "charge": "+1", "method": "Plane-wave PAW DFT in our DFT code, at Γ, in fixed periodic cells with one added atom of the guest. Many starts were proposed by a learned potential, and r²SCAN found every structure here, with a cutoff of 330 eV, coarse grids and a held total spin. Energies are single points at those structures, with a free spin and the program's search for lower electronic states, in r²SCAN, r²SCAN+rVV10 and PBEsol at 570 eV, and in HSE06 and DD-PBE0 at 510 eV. (The cutoffs are smooth, and the program's warnings quote their upper ends, 10% higher.) Another method may prefer another site, spin or path than r²SCAN's. DD-PBE0 is PBE0 with 1/ε∞ of exact exchange, here 0.3. A full shell with a wide gap was tested for a magnetic state only in r²SCAN. There is no spin–orbit coupling, and no thermal or zero-point term. A cell's highest filled and lowest empty Kohn–Sham levels are given where they lie at the guest, shifted for its images, which can put them outside the gap.", "cells": "The film is modelled by 6 periodic cells, with no surface, which were chosen from 32 for a low energy, a wide gap and few dangling bonds. First the learned potential PET-MAD-S 1.6 quenched 1 from the melt at a median rate of about 60 K/ps, with springs to keep hot anions from pairing; learned NEP potentials quenched 5 from the melt at a median rate of about 4 K/ps and a chosen density, with springs against gas molecules, and the learned PET-MAD-S 1.6 annealed those. r²SCAN, in an earlier build of our DFT code, then aged each by keeping whichever of over 100 local disturbances lowered it, and r²SCAN+rVV10 relaxed it to zero stress. This record uses 3 of them.", "check_against_measurements": "This film and charge haven't been checked. In the method's main check, which it missed, singly charged ions' barriers in SiO₂ and As₂Se₃ were about a quarter too low. Six looser comparisons were from 56% too low to 31% too high, and four disputed or doubtful measurements were missed by factors of 2 to 9.", "known_errors": "Cells' barriers scatter by a median 21% of their mean. A missed chain leaves a barrier too high, and a missed site too low. Searched twice as hard from another seed, 11 barriers under 2.8 eV moved by a mean of 7% (37% at worst). Higher ones are usually too high: 11 moved by a mean of 12% (39% at worst), mostly downwards. The RPA, at r²SCAN's structures, differed from 113 full shells' barriers by a mean of 4%, and VASP's r²SCAN from 14 barriers by 1%. In cells four times as large, 9 barriers at charge +1 moved by a mean of 1.4%, and 3 other saddles weren't found again. Real films have rarer and deeper traps, and other defects, than a few small cells do.", "film_alone": {"atoms_in_a_cell": {"N": 44, "O": 22, "Si": 44}, "density_g_per_cm3": 2.84, "r²SCAN_permittivity_at_Γ_as_a_median_of_three_cells": {"static": 6.3, "optical": 3.3}, "gap_at_Γ_eV": {"r²SCAN": 3.74, "r²SCAN+rVV10": 3.68, "PBEsol": 3.19, "HSE06": 4.68, "DD-PBE0": 5.89}, "flaws_summed_over_these_cells": {"O with 3 bonds": 1, "Si with 5 bonds": 1, "N with 4 bonds": 1, "N with 2 bonds": 1}}, "definitions": "A cell's barrier is the highest top on the lowest chain of hops found that takes the guest from its lowest site to a site at least 10 Å away, and counts from the lowest site. The search, in r²SCAN, pulled the guest from the low sites in many directions, ran elastic bands between some of them, converged the saddles that mattered, and relaxed to both sides of each. The other methods were run only at the first site and r²SCAN's one or two highest tops, so they can miss their own highest. It's that atom's own barrier, with no field and no other defect. The charge is the whole cell's, and the barrier has no correction for its images. The film's strain energy is that of its atoms as they stand, with the guest taken away, over the untouched film. Its lasting change compares the last site with the first, each emptied and relaxed. Two of the film's atoms count as bonded up to 0.33 Å over their covalent radii's sum, unless both are Si, Ge, B or P and they share two or more N, O or C neighbours. A bond is listed as broken or made only if their distance also changes by over 0.5 Å, and a metal's contacts with metals, Si or Ge aren't listed.", "this_charge's_mean_energy_over_the_stablest_at_mid-gap_eV": {"HSE06": 0.17}, "methods_spread_percent_of_r²SCAN's": 8, "methods_agree_on_the_cells'_order": true, "by_cell": {"cell 1": {"search": "16 paths that a learned potential proposed, 937 pulls (226 of them drawing together atoms of the film that had lost a bond) and 23 bands met 246 sites and 68 converged saddles, in 26,177 force calls, of which the last 7,595 gained little or nothing.", "r²SCAN": {"lowest_site": {"film's_bonds_changed": {"broken": {"Si–O": 1}}, "neighbours_Å": "O 1.99, N 2.29, Si 2.59, N 2.64, N 2.69, O 2.74, O 2.86, O 2.91", "guest's_Bader_charge_e": 1.88, "cell's_moment_μB": 1.0, "guest's_Hirshfeld_moment_μB": 0.78, "highest_filled_level": {"over_the_film's_valence_edge_eV": 1.9, "share_on_the_guest": 0.67}, "lowest_empty_level": {"over_the_film's_valence_edge_eV": 3.34, "share_on_the_guest": 0.35}, "film's_strain_energy_eV": 4.33, "atoms_within_3.6_Å_of_the_guest_xyz": "O 1.28 1.06 1.10; N -2.19 -0.25 0.61; Si -2.00 1.53 0.60; N -1.16 -2.25 -0.74; N -1.72 -0.12 -2.07; O 0.08 -2.17 1.67; O 0.80 2.44 -1.26; Si -2.51 -1.10 -0.91; O 1.51 -1.91 -1.59; Si 0.77 2.20 2.14; Si 0.08 -2.56 -2.10; Si -1.15 -3.03 0.93; O -0.58 1.78 2.95; Si -2.26 1.47 -2.35; N -2.77 2.09 -0.89"}, "highest_top": {"distance_from_the_lowest_site_Å": 6.7, "film's_bonds_changed_since_then": {"broken": {"Si–N": 2}, "made": {"Si–O": 1}}, "neighbours_Å": "N 2.15, N 2.29, N 2.42, Si 2.45, N 2.55, N 2.64, N 2.70, O 2.87, O 2.99", "guest's_Bader_charge_e": 1.74, "cell's_moment_μB": 1.0, "guest's_Hirshfeld_moment_μB": 0.18, "highest_filled_level": {"over_the_film's_valence_edge_eV": 1.32, "share_on_the_guest": 0.19}, "lowest_empty_level": {"over_the_film's_valence_edge_eV": 2.19, "share_on_the_guest": 0.28}, "film's_strain_energy_eV": 4.83, "atoms_within_3.6_Å_of_the_guest_xyz": "N -0.87 1.96 -0.15; N 0.71 -1.80 -1.23; N 2.42 -0.02 0.10; Si -1.63 -0.29 1.81; N -1.01 -1.83 1.47; N 1.07 -0.39 2.38; N -2.66 -0.01 0.46; Si -0.88 -2.44 -0.79; O 1.60 1.99 -1.31; Si -2.48 1.54 -0.46; Si 2.42 -1.36 -1.00; Si 0.51 2.92 -0.41; O -0.01 0.23 -2.99; Si 0.41 -2.06 2.35; Si 0.83 -1.17 -2.81; Si 2.68 1.76 -0.06; Si 2.65 -0.38 1.78; N 1.66 2.75 0.94; O -1.31 0.50 3.19; O -2.55 1.31 -2.11"}, "hops": [{"top_eV": 2.97, "neighbours_at_the_top_Å": "O 2.07, N 2.25, O 2.43, O 2.43, O 2.62", "next_site_eV": 2.48, "neighbours_there_Å": "N 2.18, O 2.19, O 2.39, O 2.45, O 2.58, N 2.62, Si 2.74", "guest_moves_Å": 3.6, "film's_largest_move_Å": 0.6, "lesser_sites_passed": 4}, {"top_eV": 3.0, "neighbours_at_the_top_Å": "N 2.16, O 2.36, O 2.38, O 2.40, N 2.44, Si 2.57", "next_site_eV": 1.75, "neighbours_there_Å": "N 2.14, O 2.36, O 2.37, O 2.38, N 2.40, Si 2.52, N 2.75", "guest_moves_Å": 0.4, "film's_largest_move_Å": 1.7}, {"top_eV": 3.2, "neighbours_at_the_top_Å": "N 2.15, N 2.29, N 2.42, Si 2.45, N 2.55, N 2.64, N 2.70, O 2.87, O 2.99", "next_site_eV": 1.34, "neighbours_there_Å": "N 2.08, N 2.09, O 2.13, N 2.41, N 2.46, N 2.48, N 2.57, N 2.81", "guest_moves_Å": 3.4, "film's_largest_move_Å": 1.5, "lesser_sites_passed": 7}, {"top_eV": 2.76, "neighbours_at_the_top_Å": "O 2.04, N 2.07, N 2.09, N 2.34, N 2.50, N 2.73", "next_site_eV": 1.46, "neighbours_there_Å": "N 2.07, O 2.24, N 2.32, N 2.39, O 2.42, O 2.86, N 2.87", "guest_moves_Å": 3.0, "film's_largest_move_Å": 0.5, "lesser_sites_passed": 2}, {"top_eV": 2.77, "neighbours_at_the_top_Å": "O 1.93, O 2.41, Si 2.48, N 2.63, N 2.66, N 2.70", "next_site_eV": 1.75, "neighbours_there_Å": "O 2.38, N 2.42, O 2.42, N 2.51, N 2.60, Si 2.61, N 2.69, O 2.80", "guest_moves_Å": 3.7, "film's_largest_move_Å": 1.1, "lesser_sites_passed": 3}, {"top_eV": 2.34, "neighbours_at_the_top_Å": "O 2.26, O 2.34, O 2.39, N 2.65", "next_site_eV": 1.23, "neighbours_there_Å": "O 1.90, O 2.22, O 2.73", "guest_moves_Å": 2.4, "film's_largest_move_Å": 0.7}], "film's_bonds_changed_at_the_end": {"broken": {"Si–O": 1}, "made": {"Si–O": 1}}, "lasting_change_in_the_film_eV": -1.31}}, "cell 2": {"search": "5 paths that a learned potential proposed, 871 pulls (334 of them drawing together atoms of the film that had lost a bond) and 19 bands met 249 sites and 66 converged saddles, in 31,932 force calls, of which the last 5,866 gained little or nothing.", "r²SCAN": {"lowest_site": {"film's_bonds_changed": {"broken": {"Si–N": 1, "Si–O": 3}, "made": {"Si–N": 1, "Si–Si": 1}}, "neighbours_Å": "O 1.98, O 2.06, N 2.16, N 2.81, N 2.90", "cell's_moment_μB": 1.0, "guest's_Hirshfeld_moment_μB": 0.8, "highest_filled_level": {"over_the_film's_valence_edge_eV": 1.61, "share_on_the_guest": 0.72}, "lowest_empty_level": {"over_the_film's_valence_edge_eV": 2.88, "share_on_the_guest": 0.47}, "film's_strain_energy_eV": 6.23, "atoms_within_3.6_Å_of_the_guest_xyz": "O -0.12 -1.13 1.62; O 0.02 0.08 -2.05; N 1.95 -0.89 -0.27; N -2.65 0.35 -0.85; N -1.08 2.69 -0.09; Si 2.78 -0.12 -1.49; N 2.42 1.58 -1.55; Si 0.60 -1.00 -3.06; Si -2.65 2.05 -0.55; Si 3.08 -1.41 0.90; O 0.87 -2.44 -2.37; Si -0.39 -2.55 2.39; Si -3.46 -0.56 0.45; O 2.11 2.73 0.86; N -2.79 -1.08 1.93; O 2.76 -0.54 2.23"}, "highest_top": {"distance_from_the_lowest_site_Å": 7.5, "film's_bonds_changed_since_then": {"broken": {"Si–N": 2, "Si–Si": 1}, "made": {"Si–N": 1, "Si–O": 3}}, "neighbours_Å": "O 2.16, N 2.30, N 2.34, N 2.34, Si 2.61, O 2.83, N 3.01", "guest's_Bader_charge_e": 1.65, "cell's_moment_μB": 1.0, "guest's_Hirshfeld_moment_μB": 0.85, "highest_filled_level": {"over_the_film's_valence_edge_eV": 1.51, "share_on_the_guest": 0.2}, "lowest_empty_level": {"over_the_film's_valence_edge_eV": 2.41, "share_on_the_guest": 0.3}, "film's_strain_energy_eV": 3.16, "atoms_within_3.6_Å_of_the_guest_xyz": "O -2.10 -0.37 0.33; N 0.07 -0.11 2.29; N 2.07 0.63 0.87; N 0.37 2.10 -0.98; Si 1.34 2.18 0.52; Si 1.66 -0.62 2.08; O 1.63 -2.01 1.14; Si -2.75 0.89 -0.60; N 2.37 0.49 -1.79; Si 1.15 1.53 -2.46; N -0.09 0.59 -3.29; Si -2.79 -1.61 1.15; Si 3.35 0.73 -0.32; N -2.40 2.57 -0.17; Si -1.06 3.22 -1.06"}, "hops": [{"top_eV": 4.25, "neighbours_at_the_top_Å": "O 1.99, O 2.14, O 2.33, N 2.48, Si 2.50, N 2.65", "next_site_eV": 2.0, "neighbours_there_Å": "O 2.02, O 2.08, O 2.40, N 2.56, N 2.65, Si 2.70", "guest_moves_Å": 1.7, "film's_largest_move_Å": 1.4, "lesser_sites_passed": 2}, {"top_eV": 4.98, "neighbours_at_the_top_Å": "O 2.26, N 2.37, N 2.47, O 2.56, O 2.71, N 2.71, Si 2.72", "next_site_eV": 2.7, "neighbours_there_Å": "N 2.16, O 2.25, O 2.26, N 2.45, O 2.51, Si 2.60", "guest_moves_Å": 5.0, "film's_largest_move_Å": 1.2, "lesser_sites_passed": 7}, {"top_eV": 4.94, "top_is": "the highest point of a pull or a band, as no saddle converged", "neighbours_at_the_top_Å": "N 2.08, O 2.35, N 2.38, N 2.40, N 2.44, O 2.70", "next_site_eV": 3.97, "neighbours_there_Å": "N 2.03, N 2.27, N 2.31, O 2.46, N 2.47, N 2.72", "guest_moves_Å": 1.6, "film's_largest_move_Å": 2.1}, {"top_eV": 5.1, "neighbours_at_the_top_Å": "O 2.16, N 2.30, N 2.34, N 2.34, Si 2.61, O 2.83, N 3.01", "next_site_eV": 3.57, "neighbours_there_Å": "N 2.11, O 2.35, N 2.36, N 2.49, Si 2.53, N 2.90", "guest_moves_Å": 2.1, "film's_largest_move_Å": 2.9, "lesser_sites_passed": 3}, {"top_eV": 4.77, "neighbours_at_the_top_Å": "N 2.28, N 2.40, N 2.51, N 2.51, O 2.63, O 2.65, O 2.88", "next_site_eV": 1.83, "neighbours_there_Å": "N 2.07, N 2.11, O 2.21, N 2.22, N 2.43", "guest_moves_Å": 2.7, "film's_largest_move_Å": 3.0, "lesser_sites_passed": 4}, {"top_eV": 4.94, "neighbours_at_the_top_Å": "O 1.90, N 2.12, N 2.31, N 2.40, N 2.45, Si 2.52", "next_site_eV": 2.06, "neighbours_there_Å": "O 1.98, O 2.16, N 2.52, N 2.58, N 2.67, N 2.67, Si 2.74", "guest_moves_Å": 2.3, "film's_largest_move_Å": 3.3, "lesser_sites_passed": 2}], "film's_bonds_changed_at_the_end": {"broken": {"Si–N": 1, "Si–O": 1, "Si–Si": 1}, "made": {"Si–N": 1, "Si–O": 2}}, "lasting_change_in_the_film_eV": 0.26}}, "cell 3": {"search": "9 paths that a learned potential proposed, 476 pulls (161 of them drawing together atoms of the film that had lost a bond) and 10 bands met 185 sites and 53 converged saddles, in 16,592 force calls, of which the last 7,314 gained little or nothing.", "r²SCAN": {"lowest_site": {"film's_bonds_changed": {"broken": {"Si–N": 4, "Si–O": 1}, "made": {"Si–N": 2, "Si–O": 1, "Si–Si": 1}}, "neighbours_Å": "N 2.02, N 2.06, N 2.11, N 2.60, Si 2.90, N 2.91", "guest's_Bader_charge_e": 2.24, "cell's_moment_μB": 1.0, "guest's_Hirshfeld_moment_μB": 0.3, "highest_filled_level": {"over_the_film's_valence_edge_eV": -0.25, "share_on_the_guest": 0.23}, "lowest_empty_level": {"over_the_film's_valence_edge_eV": 1.1, "share_on_the_guest": 0.29}, "film's_strain_energy_eV": 6.77, "atoms_within_3.6_Å_of_the_guest_xyz": "N 1.10 1.64 0.42; N -1.23 0.86 -1.41; N 1.37 -1.45 -0.70; N -2.49 0.11 0.74; Si -2.35 1.49 -0.37; Si 0.74 -0.03 -2.80; N -0.57 0.51 2.80; Si 0.19 3.01 0.92; N -1.49 2.77 0.52; Si 3.00 -1.29 -0.13; Si 2.80 1.53 0.75; Si -0.67 1.70 -2.76; Si 0.90 -2.55 -1.92; Si -2.23 0.44 2.44; N -0.06 -1.58 -2.99; N 3.41 0.40 -0.47"}, "highest_top": {"distance_from_the_lowest_site_Å": 10.7, "film's_bonds_changed_since_then": {"broken": {"Si–N": 2, "Si–O": 1, "Si–Si": 1}, "made": {"Si–N": 4, "Si–O": 1}}, "neighbours_Å": "N 2.28, O 2.32, O 2.38, O 2.40, Si 2.50, N 2.59, N 2.77, N 2.88, O 2.94", "guest's_Bader_charge_e": 1.64, "cell's_moment_μB": 1.0, "guest's_Hirshfeld_moment_μB": 0.7, "highest_filled_level": {"over_the_film's_valence_edge_eV": 0.84, "share_on_the_guest": 0.64}, "lowest_empty_level": {"over_the_film's_valence_edge_eV": 2.08, "share_on_the_guest": 0.6}, "film's_strain_energy_eV": 3.84, "atoms_within_3.6_Å_of_the_guest_xyz": "N 2.27 0.15 -0.08; O -0.29 -1.38 -1.84; O 0.83 2.14 0.62; O -2.20 -0.92 -0.24; Si -0.85 2.17 0.91; N -1.41 -0.64 2.08; Si 2.02 1.32 1.31; N 1.22 0.29 2.47; Si -1.88 -0.93 -1.87; N -1.84 0.77 -2.08; O 1.21 1.80 -1.99; Si -2.78 -0.11 1.07; Si 2.31 0.63 -1.83; Si -0.38 0.42 3.03; N -2.92 1.56 0.52; Si 3.06 -1.18 0.80; O 2.06 -2.44 1.12; N -0.97 1.95 2.64; O 1.86 -0.57 -2.83; Si 0.89 -1.87 -2.91"}, "hops": [{"top_eV": 3.93, "neighbours_at_the_top_Å": "N 2.09, O 2.33, N 2.50, Si 2.50, N 2.56, N 2.60, N 2.74", "next_site_eV": 1.4, "neighbours_there_Å": "N 2.06, N 2.27, N 2.33, Si 2.50, N 2.58, O 2.71, N 3.02", "guest_moves_Å": 2.5, "film's_largest_move_Å": 1.9, "lesser_sites_passed": 5}, {"top_eV": 3.99, "neighbours_at_the_top_Å": "N 2.38, N 2.45, N 2.51, N 2.59, O 2.89", "next_site_eV": 1.31, "neighbours_there_Å": "N 2.11, N 2.31, N 2.44, N 2.46, Si 2.49, O 2.62", "guest_moves_Å": 0.4, "film's_largest_move_Å": 1.3, "lesser_sites_passed": 4}, {"top_eV": 3.19, "neighbours_at_the_top_Å": "N 2.02, Si 2.67, O 2.90, Si 3.23", "next_site_eV": 2.03, "neighbours_there_Å": "N 2.07, N 2.24, N 2.42, O 2.44, Si 2.53, Si 2.62, N 2.88, Si 3.12", "guest_moves_Å": 3.3, "film's_largest_move_Å": 1.3, "lesser_sites_passed": 4}, {"top_eV": 3.96, "neighbours_at_the_top_Å": "N 2.05, O 2.23, N 2.29, N 2.40, Si 2.44", "next_site_eV": 2.17, "neighbours_there_Å": "N 2.12, N 2.21, O 2.27, O 2.46, Si 2.52, N 2.58, N 2.85", "guest_moves_Å": 3.1, "film's_largest_move_Å": 1.1}, {"top_eV": 3.44, "neighbours_at_the_top_Å": "O 2.16, N 2.22, N 2.29, N 2.53, O 2.87, N 2.90", "next_site_eV": 1.74, "neighbours_there_Å": "N 2.19, N 2.31, N 2.38, O 2.38, O 2.42, O 2.74, Si 2.75, N 2.98", "guest_moves_Å": 2.1, "film's_largest_move_Å": 1.1, "lesser_sites_passed": 1}, {"top_eV": 4.17, "neighbours_at_the_top_Å": "N 2.28, O 2.32, O 2.38, O 2.40, Si 2.50, N 2.59, N 2.77, N 2.88, O 2.94", "next_site_eV": 2.89, "neighbours_there_Å": "O 2.24, O 2.29, N 2.30, N 2.36, O 2.43, N 2.52, Si 3.12", "guest_moves_Å": 5.5, "film's_largest_move_Å": 1.5, "lesser_sites_passed": 7}], "film's_bonds_changed_at_the_end": {"broken": {"Si–N": 2, "Si–O": 1, "Si–Si": 1}, "made": {"Si–N": 4, "Si–O": 1}}, "lasting_change_in_the_film_eV": -1.13}}}, "doubts": ["Some of these results are doubtful; see the notes after them."], "notes_on_the_results": {"doubts": ["At the lowest site in cell 2, the guest binds to or undoes a flaw of the cell's own (O with 3 bonds, Si with 5 bonds), which may hold some of the charge, and may be rarer in a real film.", "In the single step over the highest top in cell 2, one of the film's atoms moves 0.9 Å, and the guest only 0.1 Å. That may be what frees the guest, or a lower chain may avoid it.", "At the lowest site in cell 3, the guest binds to or undoes a flaw of the cell's own (N with 2 bonds), which may hold some of the charge, and may be rarer in a real film."]}, "run_times": ["further relaxations at one charge, in r²SCAN at the searches' cutoff, in our DFT code, 3 runs (111 atoms): 85 to 110 s each on one H100.", "a stretch of the search for hops, in r²SCAN at the searches' cutoff, in our DFT code, 9 runs (111 atoms): 449 to 4,213 s each on one H100.", "searches for saddles and their ends with a learned potential, and not DFT, 6 runs (111 atoms): 270 to 567 s each on one shared H100.", "saddles from proposed paths, in r²SCAN at the searches' cutoff, in our DFT code, 3 runs (111 atoms): 299 to 686 s each on one H100.", "bands that could complete a lower chain, in r²SCAN at the searches' cutoff, in our DFT code, 2 runs (111 atoms): 72 to 120 s each on one H100.", "single points in r²SCAN, with the search for lower states, in our DFT code, 12 runs (110 to 111 atoms): 32 to 750 s each on 8 vCPUs (AMD EPYC 9755).", "single points in r²SCAN, then r²SCAN+rVV10, then PBEsol, with the search for lower states, in our DFT code, 8 runs (111 atoms): 138 to 631 s each on 8 vCPUs (AMD EPYC 9755).", "single points in HSE06, then DD-PBE0, with the search for lower states, in our DFT code, 8 runs (111 atoms): 26 to 45 s each on one H100.", "relaxations of the film with the guest taken out, in r²SCAN at the searches' cutoff, in our DFT code, 3 runs (110 atoms): 204 to 371 s each on 4 vCPUs (AMD EPYC 9755)."]}